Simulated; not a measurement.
{"step": "HCl* → Cl* + H*", "covered_by": "PF3*, 3 in the cell, or 2.9 a nm²", "face": "δ-Ni₂Si(100)", "about": "Part of a network of reactions for the thermal atomic layer deposition of Ni2Si on itself. The slab was cut from the crystal at rev-vdW-DF2's lattice (a = 5.016, b = 3.715, c = 7.040 Å), and is 6.9 Å thick, with its lowest 44% of atoms held and Ni outermost. In rev-vdW-DF2 it had the lowest surface energy, by only 1 to 3%, of 57 endings of 9 low-index faces that aren't polar, each in its smallest cell, at chemical potentials midway between those of the film's equilibria with its two neighbouring solids. In rev-vdW-DF2's tests of this slab with Cl, CO and an adatom, a finer k-mesh than the energies' moved an energy of adsorption by up to 0.007 eV (0.5%), a wider cell (where the site was the same) by 0.009 eV (0.7%), and more held layers by 0.07 eV (5.0%), where the percentages are of those energies' mean size. The film is taken to be this form of the crystal, though it may grow in another, or be amorphous.", "method": "Plane-wave PAW DFT in our DFT code. rev-vdW-DF2 made the structures and vibrations, from starts that learned potentials proposed, and r²SCAN+rVV10, optB88-vdW and RPBE are single points on those structures. optB88-vdW is close kin to rev-vdW-DF2, so their agreement shows little. RPBE has no dispersion, so it binds large fragments too weakly, to the slab and to each other. A star marks what is adsorbed. Energies are electronic, with no zero-point energy unless they say so. PET-MAD ran with D3 dispersion. The slab is Ni48Si24, with its lowest 32 atoms held, in a cell of 1.05 nm² by 22.5 Å, with a dipole correction. Its k-mesh is 2×2 shifted for structures and 3×3 for energies, which are extrapolated from a Gaussian smearing of 0.2 eV. Each energy had a search for lower electronic states. rev-vdW-DF2's also tested for a magnet, and the other methods have spin only where it found one. In a bond or a structure the slab's atoms are marked (s) and the layer's (l), and z is from the slab's highest atom under the layer alone. Atoms count as bonded within 1.22 times the sum of their covalent radii plus 0.1 Å, and hollows of different stacking aren't told apart. Wavenumbers are with the slab held still, so by the reduced mass the stretch of a bond to one of its atoms is too low, by up to about half where that atom is much the lighter. The layer is held still too, so the stretch of a heavy atom's bond to one of its light atoms can be several times too low. The layer's copies are spectators, and whatever the equation names is added to them. Every structure has that same count, which stay whole on the slab but are arranged anew, and its energy is taken against the layer alone, as its own search arranged it, which needn't be the lowest way. What is added can squeeze the spectators into the rest of a small cell, which can cost more than on a wide face at this coverage. Only a metal atom that is added, bare or in a complex, may bond to spectators, and not if one of its ligands is their like. Any other bond to one counts as another species, and so as another step. Whether such a layer would form, or last at a process's temperature, isn't tested here. Each reactant and product is at its lowest found, in a cell of its own with the whole layer.", "the_layer_alone_in_rev-vdW-DF2": {"copies_by_their_bonds": {"P to 1 Ni": 3}}, "search": "The learned potential PET-MAD began 18 scans and 40 guesses with the bonds half made, tried tops in 64 further arrangements of the spectators, and refined the lowest. DFT tried 3 of its lowest paths, and a lower one may exist. Moves between sites, of the spectators too, are taken to be faster than the step.", "known_errors": ["Against 15 barriers of small molecules on Ru, Rh, Ir and NiAl, derived from measurements (three are those of functionals that match molecular beams, one of them RPBE), the mean absolute error was 0.41 eV (46% of the mean size) in rev-vdW-DF2, 0.50 (55%) in r²SCAN+rVV10, 0.35 (39%) in optB88-vdW and 0.16 (18%) in RPBE. On average rev-vdW-DF2 put the 7 from the gas 0.56 eV (77%) too low, the 5 splittings on the surface 0.29 eV (31%) too low and the 3 recombinations 0.28 eV (22%) too high. In rev-vdW-DF2, 29 differences between them of over 0.2 eV (0.87 on average) were 58% off, and 86% had the right sign. So rev-vdW-DF2 missed our pass mark (0.2 eV and 25%, with differences under 50% off and 85% right in sign). RPBE met it. Trends between faces are barely tested. No measured case had a halogen, a precursor or a large ligand, or was on Mo or a silicide.", "That check is of clean faces. Among spectators only two values were checked, water's binding among O on Ru and CO's barrier to burning among O on Rh (with 0.44 of a layer, against the measured 0.5), and the mean absolute error was 0.18 eV (20% of the mean size) in rev-vdW-DF2, 0.33 (37%) in r²SCAN+rVV10, 0.18 (21%) in optB88-vdW and 0.27 (30%) in RPBE. These are too few for a pass.", "A lower arrangement may exist. A fragment that is no step's reactant has seldom had such a start.", "Of 161 random states and tops on covered faces, a search twice as long from another seed found one lower by over 0.1 eV for 29 (18%), by 1.12 eV at most, and only a higher one for 25. It found one for 1 of the 2 that had none.", "In 14 random cases with no spin in the narrower cells, VASP's r²SCAN+rVV10 gave the saddles' heights over their two ends within 0.008 eV of this program's on average (1.0% of their mean size), and 0.04 eV at worst."], "outcome": "The top is a saddle that was converged on DFT's forces, with a negative curvature along its mode. DFT relaxations from its two sides gave the structures before and after it. Those could stop at 0.05 eV/Å, so either may be a shelf and no true minimum.", "top_above_the_reactants_eV": {"covered": {"rev-vdW-DF2": 0.08, "r²SCAN+rVV10": 0.08, "optB88-vdW": 0.12, "RPBE": 0.09, "range": "0.04 eV, of values near zero (0.04 eV without RPBE)"}, "clean": {"rev-vdW-DF2": 0.05, "r²SCAN+rVV10": 0.06, "optB88-vdW": 0.07, "RPBE": 0.05}}, "top_above_the_free_molecule_eV": {"covered": {"rev-vdW-DF2": -0.43, "r²SCAN+rVV10": -0.58, "optB88-vdW": -0.43, "RPBE": 0.18, "range": "0.76 eV, 188% of their mean size (0.15 eV without RPBE)", "signs": "differ, but only by RPBE's"}, "clean": {"rev-vdW-DF2": -0.43, "r²SCAN+rVV10": -0.54, "optB88-vdW": -0.42, "RPBE": -0.06}}, "top_above_the_products_eV": {"covered": {"rev-vdW-DF2": 1.09, "r²SCAN+rVV10": 1.12, "optB88-vdW": 1.11, "RPBE": 1.09, "range": "0.03 eV, 3% of their mean size (0.03 eV without RPBE)"}, "clean": {"rev-vdW-DF2": 1.12, "r²SCAN+rVV10": 1.21, "optB88-vdW": 1.11, "RPBE": 1.0}}, "reaction_energy_eV": {"covered": {"rev-vdW-DF2": -1.01, "r²SCAN+rVV10": -1.04, "optB88-vdW": -0.99, "RPBE": -1.01, "range": "0.05 eV, 5% of their mean size (0.05 eV without RPBE)", "signs": "agree"}, "clean": {"rev-vdW-DF2": -1.07, "r²SCAN+rVV10": -1.16, "optB88-vdW": -1.04, "RPBE": -0.94}}, "rise_of_the_top_from_the_clean_face_eV": {"rev-vdW-DF2": 0.01, "r²SCAN+rVV10": -0.03, "optB88-vdW": -0.01, "RPBE": 0.25, "range": "0.28 eV, of values near zero (0.04 eV without RPBE)", "signs": "too near zero to tell"}, "rates": {"about": "By transition-state theory, at kT/h over the highest in free energy of the top and the two sides, with no tunnelling, diffusion or count of equivalent paths. Where two fragments meet, a constant is per site, and is to be multiplied by both coverages. The adsorbate's atoms vibrate harmonically on a rigid slab, with imaginary modes and those under 50 cm⁻¹ raised to that, which understates the entropy of what is loosely bound. They leave out the layer's own vibrations and the entropy of its arrangements.", "°C": [200, 300, 400], "forward": {"rev-vdW-DF2_zero_point_change_to_the_top_eV": -0.09, "rev-vdW-DF2_prefactor_over_the_top_at_300_°C_per_s": "6.0e+12", "log10_rate_constant_per_s": {"rev-vdW-DF2": [12.8, 12.8, 12.8], "r²SCAN+rVV10": [12.8, 12.8, 12.9], "optB88-vdW": [12.4, 12.5, 12.6], "RPBE": [12.7, 12.8, 12.8], "range": [0.4, 0.3, 0.3], "range_without_RPBE": [0.4, 0.3, 0.3]}}, "backward": {"rev-vdW-DF2_zero_point_change_to_the_top_eV": -0.05, "rev-vdW-DF2_prefactor_over_the_top_at_300_°C_per_s": "2.6e+13", "log10_rate_constant_per_s": {"rev-vdW-DF2": [2.3, 4.3, 5.7], "r²SCAN+rVV10": [2.0, 4.1, 5.5], "optB88-vdW": [2.1, 4.2, 5.6], "RPBE": [2.3, 4.3, 5.7], "range": [0.3, 0.2, 0.2], "range_without_RPBE": [0.3, 0.2, 0.2]}}, "from_the_gas": {"about": "Of an ideal gas that is trapped at every collision, and then either leaves or takes this step, on 15 sites a nm². It assumes a free way to where the path begins, which may be a ready hole in the layer, so the real chance may be orders of magnitude lower.", "collisions_per_site_and_s_at_10_Pa": [13000.0, 12000.0, 11000.0], "log10_chance_per_collision_if_the_way_in_is_free": {"rev-vdW-DF2": [0.0, 0.0, 0.0], "r²SCAN+rVV10": [0.0, 0.0, 0.0], "optB88-vdW": [0.0, 0.0, 0.0], "RPBE": [-3.7, -3.4, -3.1], "range": [3.7, 3.4, 3.1], "range_without_RPBE": [0.0, 0.0, 0.0]}}}, "in_rev-vdW-DF2": {"apart": {"HCl*": "Cl to 1 Ni", "Cl*": "Cl to 2 Ni", "H*": "H to 2 Ni"}, "along_the_path": {"before": {"eV_against_the_top_on_the_structures_mesh": -0.06, "parting_Cl1–H2_Å": 1.3, "bonded": "Cl to 1 Ni"}, "top": {"eV_against_the_top_on_the_structures_mesh": 0.0, "parting_Cl1–H2_Å": 1.39, "bonded": "Cl to 1 Ni"}, "after": {"eV_against_the_top_on_the_structures_mesh": -0.82, "parting_Cl1–H2_Å": 3.26, "bonded": "Cl to 1 Ni and 1 Si; H to 2 Ni"}}, "at_the_top": {"bonds_to_the_slab_Å": {"Cl1–Ni(s)": [2.38]}, "own_bonds_Å": {"Cl1–H2": 1.39}, "bader_charge_e": -0.07, "bader_charges_e": {"Cl1": -0.31, "H2": 0.24}, "work_function_eV": {"the_layer_alone": 5.45, "with_it": 5.45}, "wavenumbers_cm-1": "184i 73 94 156 311 1673", "to_the_nearest_spectators_Å": ["Cl1–P(l) 3.71", "Cl1–P(l) 3.71", "Cl1–F(l) 5.58"], "structure_Å": "Cl1 0.00 0.00 2.25; H2 0.65 0.69 1.23; Ni(s) -0.48 -0.50 -0.03; P(l) 1.72 -3.27 1.99; P(l) -3.36 1.54 1.99; F(l) 3.79 4.00 3.11"}}, "notes": ["On the clean face, the saddle's mode hardly changes the reacting Cl–H distance, so it's mainly another motion, such as a turn, a slide or an approach to the slab."], "doubts": ["The barrier to getting through the layer from the gas has no estimate here, and may be what limits this step.", "Some of these results are doubtful; see the notes after them."], "notes_on_the_results": {"doubts": ["In rev-vdW-DF2 1 of 5 starts of HCl* on the clean face didn't stay as they were. The lowest of those became Cl* + H*, 0.93 eV below the given state, which may be short-lived."]}, "run_times": ["a search for a fragment's layers with the learned potential PET-MAD (120 atoms): 4,139 s on 16 vCPUs (AMD EPYC).", "anneals by molecular dynamics, and relaxations with a learned potential, and not DFT (84 atoms): 119 s on one shared H100.", "relaxations with a learned potential, and not DFT (84 atoms): 1 s on one shared H100.", "rev-vdW-DF2 relaxation of a slab in our DFT code, 4 runs (84 atoms): 105 to 197 s each on 16 vCPUs (AMD EPYC).", "rev-vdW-DF2 single point on a slab in our DFT code, with a search for lower electronic states, 3 runs (84 to 86 atoms): 38 to 391 s each on 16 vCPUs (AMD EPYC).", "a search for a fragment's poses with the learned potential PET-MAD (74 atoms): 149 s on 16 vCPUs (AMD EPYC).", "a search for a step's saddles with the learned potential PET-MAD, 2 runs (74 to 86 atoms): 1,109 to 2,006 s each on 16 vCPUs (AMD EPYC).", "a search for a fragment's poses among spectators with the learned potential PET-MAD (86 atoms): 364 s on 16 vCPUs (Intel Xeon).", "rev-vdW-DF2 search for a saddle and its ends in our DFT code, with the learned potential PET-MAD choosing the steps (86 atoms): 840 s on 16 vCPUs (AMD EPYC).", "r²SCAN+rVV10 single point on a slab in our DFT code, with a search for lower electronic states, 2 runs (84 to 86 atoms): 178 to 245 s each on 16 vCPUs (AMD EPYC, Intel Xeon).", "optB88-vdW single point on a slab in our DFT code, with a search for lower electronic states, 2 runs (84 to 86 atoms): 43 to 66 s each on 16 vCPUs (AMD EPYC).", "RPBE single point on a slab in our DFT code, with a search for lower electronic states, 2 runs (84 to 86 atoms): 46 to 111 s each on 16 vCPUs (AMD EPYC, Intel Xeon).", "rev-vdW-DF2 force constants of an adsorbate by finite differences in our DFT code (86 atoms): 241 s on 16 vCPUs (Intel Xeon)."]}